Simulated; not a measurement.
{"formula": "K8Cr4UO18(NO3)2", "space_group": "P-1", "property": "spin–orbit splittings at the band edges", "method": {"name": "r²SCAN with spin–orbit coupling", "program": "dft", "known_error": "In our tests on 11 semiconductors with no atom heavier than tellurium, r²SCAN's split-off energies were typically 5% under the measured ones (in Carrier and Wei, arXiv:cond-mat/0403409), while its gaps are usually too narrow, and its spin splittings have had only one test against measurement (Sakano et al., arXiv:1205.3005)."}, "notes": ["The bands, and so the gap, were made self-consistent with spin–orbit coupling, with no atom moved.", "The crystal has an inversion, which with time reversal keeps every level twofold, so no band's spins are split.", "Coordinates of k are in the reciprocal axes of the conventional cell.", "The remaining notes are on the crystal's structure and ground state.", "Where empty 5f levels set the gap, that in r²SCAN can be far narrower than a hybrid functional's, and we haven't tested it against measurement.", "With spin–orbit coupling a gap in r²SCAN is usually too narrow, so it needn't be nearer the real one than the gap without."], "caution": "Some of these results are doubtful; see the notes after them.", "structure": {"cell": {"a": 6.993, "b": 9.712, "c": 9.688, "alpha": 105.84, "beta": 98.32, "gamma": 93.11}, "sites": [["K", "2i", -0.0067, 0.2632, 0.7529], ["K", "2i", 0.2581, 0.5098, 0.5433], ["K", "2i", 0.383, 0.0933, 0.3522], ["K", "2i", 0.3877, 0.6874, 0.9441], ["Cr", "2i", 0.1227, 0.8737, 0.6347], ["Cr", "2i", 0.1477, 0.3898, 0.1618], ["U", "1a", 0, 0, 0], ["N", "2i", 0.4974, 0.7023, 0.2916], ["O", "2i", 0.0095, 0.4705, 0.2739], ["O", "2i", 0.0175, 0.2411, 0.0398], ["O", "2i", 0.0129, 0.9844, 0.7637], ["O", "2i", 0.0406, 0.2468, 0.4759], ["O", "2i", 0.2185, 0.4958, 0.0728], ["O", "2i", 0.2287, 0.9661, 0.5465], ["O", "2i", 0.2608, 0.0059, 0.0456], ["O", "2i", 0.2841, 0.7942, 0.7138], ["O", "2i", 0.3352, 0.3445, 0.2533], ["O", "2i", 0.3801, 0.3653, 0.7745], ["O", "2i", 0.4112, 0.7933, 0.2433], ["O", "2i", 0.46, 0.6783, 0.4064]], "relaxed_in": "r²SCAN", "starting_structure": "a measured one from the Crystallography Open Database"}, "values": {"r²SCAN_gap_without_the_coupling_eV": 2.59, "r²SCAN_gap_with_the_coupling_eV": 2.45, "valence_top_at": "zone-boundary point k = (0.5, 0, 0)", "conduction_bottom_at": "Γ", "valence_spin_splitting_meV": 0, "valence_spin_splitting_coefficient_α_eV_Å": 0, "conduction_spin_splitting_meV": 0, "conduction_spin_splitting_coefficient_α_eV_Å": 0}, "ground_state": {"method": "r²SCAN", "program": "dft", "energy_above_hull_meV_per_atom": 0, "magnetic_order": "none"}, "notes_on_the_results": {"notes": ["Without the coupling, the conduction edge at Γ has three levels within 142 meV. With it, the second pair of levels there lies 105 meV higher than the first, and the third 509 meV higher. The closest fit to one threefold level has a split-off energy of 444 meV, with the reverse of the coupling's sign in p orbitals. That doesn't count as a value, since they may be unrelated f levels of U.", "Without the coupling, the valence edge isn't a threefold level that lies clear of the other bands, so it gets no split-off energy.", "The remaining notes are on the crystal's structure and ground state.", "The ground state's band edges weren't searched for again with spin–orbit coupling, so its gap with that may be too wide."]}, "run_times": {"this_property": ["r²SCAN+SOC single point with band energies (39 atoms, 18 k-points, with a search for the band edges over many further k-points): 41 s on 16 vCPUs (AMD EPYC)."]}}